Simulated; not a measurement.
{"subject": "A step of wet etching: the Ti–O bond of TiF₃–OTi(OH)₃, attacked in water by H₃O⁺ (hydrolysis), with 3 further water molecules", "context": "The cluster is a free molecule that stands for one site of TiO₂, with no lattice to hold it. A metal starts with at most four neighbours here, fewer than it has in many solids, and so may react far more easily than its film. Its levels include its uptake of water, which is taken to be fast, so they aren't like for like with a nonmetal's. It can take up only the case's own few waters, which it shares with any second metal, so it may still have too few. The etchant is met in acid baths. Clusters and etchants are crossed systematically, so this needn't be a workable etch, and one step's rate isn't a film's etch rate.", "cluster_smiles": "[OH][Ti]([OH])([OH])[O:2][Ti:1]([F])([F])[F]", "etchant_smiles": "[OH3+:3]", "numbered_atoms": "1 is the centre, 2 leaves it, and 3 or an atom like it attacks. Protons on N, O, S and halogens are free to move, so the names are of the starting forms.", "total_charge": 1, "method": {"search": "A learned potential (OrbMol-v2), with a correction for the solvent that we fitted to DFT, searched at random for the complexes, intermediates and saddles, with protons passing directly or by way of the other molecules. It kept only paths on which the named etchant breaks the named bond, though a water may bind the centre too, and which leave the cluster's other bonds whole. So an attack by another of the molecules, on another bond or on a capping group may be faster. It also left out structures with a further bridge to a metal, which can be much lower. Most of that search ran on a quicker network that we taught to copy the potential, which then refined the lowest. A second search tried more of the waters on each metal, and other ways of sharing them and their protons, at the minima and saddles of the likelier paths, and a third did so again at those that then seemed to decide the barrier. DFT converged those that seemed clearly lower, and ωB97M-V chose among them. B3LYP-D4 binds each of a metal's ligands about 10 kJ/mol more weakly than ωB97M-V. That, and its liking for H₃O⁺, were then allowed for in choosing those forms, the paths and the side wells. All structures are closed shells, so no path by way of radicals, or of the solid's own electrons and holes, was searched.", "structures_and_vibrations": "B3LYP-D4 in PySCF, in a C-PCM continuum of water with SMD's radii (but at least 2 Å for metals), then converged the lowest candidates, followed each saddle downhill to both its ends by relaxations in short steps, and gave the vibrations, by differences of its forces. Its basis is def2-SVP on H to F, and def2-TZVP on heavier atoms without the main groups' f functions, with diffuse functions on N, chalcogens and halogens. Every structure, vibration and energy here is from DFT or beyond. ", "energies": "Final energies are single points by PySCF, in the def2-TZVPD basis with density fitting, in SMD's continuum of water at 25 °C, with SMD18's radii for Br and I and at least 2 Å for each metal. Elements past Kr have def2's scalar-relativistic core potentials, and there is no other relativity, no spin–orbit coupling and no counterpoise correction. The second continuum is C-PCM, with 1.2 times the van der Waals radii (1.32 Å for H, and at least 2.4 Å for metals) and no surface tensions. The values in a vacuum are on the same structures. There most ions with two or more negative charges don't bind their last electrons, which only the basis holds in. CCSD(T) is a composite estimate of its basis limit in a vacuum, with ωB97M-V's solvation energy added: Hartree–Fock in quadruple zeta, MP2's correlation extrapolated from triple and quadruple zeta (both by PySCF), and Psi4's DLPNO-CCSD(T) less its local MP2 in triple zeta, with its normal cut-offs, but for a tight one on pairs and looser ones on triples. The bases are jun-cc-pV(n+d)Z for H, B to F and Al to Cl, cc-pwCVnZ for the d block, and aug-cc-pwCVnZ less its highest diffuse shell for the heavier p block, with core potentials from Cu on. The d block's outer cores and the heavier p block's d shells are correlated, and other cores are frozen. On 14 small reactions of ours, the local approximation was 0.014 eV (0.6% of their mean size) from canonical CCSD(T) on average, and at most 0.04 eV (3%), and bound every complex a little too weakly.", "charges_and_bond_orders": "Charges, Wiberg's bond orders (both in intrinsic atomic orbitals) and frontier levels are ωB97M-V's in SMD. Atoms are numbered by their lines in that point's own structure, and angles are in degrees.", "free_energies": "A free energy adds to each method's energy the zero-point and thermal terms of a rigid rotor and harmonic oscillator, with Grimme's free-rotor entropy for soft modes, at 1 mol/L. Each state is the lowest arrangement that was found for it, with no symmetry number or entropy of conformers, so values are for one bond. Changes of conformer and of hydrogen bonds, the moves of protons away from an intermediate's centre or within the reactants' and products' complexes, and a metal's uptake of water are all taken to be fast.", "barriers_and_rates": "The barrier is the largest rise in free energy along the path, from the separate reactants, their complex, or any intermediate that is reached before that rise's top. B3LYP-D4, with estimated thermal terms, judges which minima off the path are so reached. But where such a minimum seemed deep enough to raise the barrier, and its way in lay within about 30 kJ/mol of that top, ωB97M-V at 25 °C settles it for all methods. Every method's barrier is along the path that is lowest by ωB97M-V, which needn't be its own lowest. Rates are Eyring's, with no tunnelling or recrossing. The continuum is that of pure water at 25 °C at every temperature, which is a rough stand-in for a hot or concentrated bath, and its own entropy is counted in the energy. Bringing molecules together costs a gas's entropy here, so a barrier from the separate reactants probably grows too fast with temperature, by roughly 15 kJ/mol in 100 K, and these rates give no reliable activation energy."}, "known_errors": "These calculations missed their check against measurements, in every method. On 31 measured rates of molecules in water, ωB97M-V's barriers are 13 kJ/mol (17%) off on average, which is over a hundredfold in rate. It orders 49 of 53 clearly different pairs of molecules' rates rightly, but its differences are about as far off as the measured ones are large. Against 19 etch rates of Si, Ge and their compounds, each taken as one site's barrier, it's 27 kJ/mol (30%) off, and orders only 16 of 21 clear pairs rightly, so it doesn't predict selectivities. Its 22 activation energies are 30 kJ/mol (51%) too low on average. No molecule tested an oxidation, fluoride's attack on Si, or any bond of Si or Ge but Si–O, and nothing tested HfO₂, ZrO₂, a low-k film or any III–V compound but AlN. For metals, ωB97M-V's barriers are 15 kJ/mol (29%) too low on average for eight exchanges on dissolved Al and Ga. Against nine etch rates of metals' oxides they are 44 (54%) too low, and order only 8 of 14 clear pairs rightly. Water's own path also runs in such a bath, so a barrier above water's doesn't mean that this etchant slows the step. In our own tests, three new searches in place of the one, with an earlier and less thorough way of following them up, moved 102 barriers by 4 kJ/mol (6%) on average, 13 of them by over 10, and by at most 26. Converging and vibrating the structures again in a triple-zeta basis on every atom moved 21 smaller cases' barriers by 1.2 kJ/mol (1.4%) on average, and by at most 4. The forces leave out the grid's response. Adding it, on a finer grid, moved 34 structures' free energies by 0.3 kJ/mol on average (0.4% of a typical barrier), and by at most 3.", "separate_reactants": {"about": "The zero of every level is the cluster alone at 1 mol/L, and the etchant together with its waters at 1 mol/L, each in the continuum. Its metal has taken up no more water there, so the other levels include any that it then binds.", "cluster": {"centre": "Ti6", "centre's_charge": 1.69, "centre's_neighbours": [{"atoms": "Ti6–O5", "group": "O(Ti), which leaves", "length_ang": 1.74, "bond_order": 1.2, "charge": -0.71, "hydrogen_bonds_accepted": 0}, {"atoms": "Ti6–F7", "group": "F", "length_ang": 1.788, "bond_order": 0.81, "charge": -0.5, "hydrogen_bonds_accepted": 0, "angle_from_the_leaving_atom": 109}, {"atoms": "Ti6–F8", "group": "F", "length_ang": 1.787, "bond_order": 0.81, "charge": -0.5, "hydrogen_bonds_accepted": 0, "angle_from_the_leaving_atom": 109}, {"atoms": "Ti6–F9", "group": "F", "length_ang": 1.787, "bond_order": 0.81, "charge": -0.5, "hydrogen_bonds_accepted": 0, "angle_from_the_leaving_atom": 109}], "highest_filled_eV": -11.75, "lowest_empty_eV": 0.03}, "etchant_with_its_waters": {"molecules": "H₃O⁺ + 3 H₂O", "highest_filled_eV": -12.24, "imaginary_modes_counted_as_real_per_cm": ["30i"]}}, "mechanism": "hydrolysis, in which the metal's uptake of water isn't counted as a step of its own", "lowest_path_found": [{"point": "the reactants' complex", "molecules": "Ti₂H₁₂O₈F₃⁺", "free_energy_at_25_C_kJ_per_mol": {"ωB97M-V": -52.3, "PBE0-D3(BJ)": -23.8, "r²SCAN-D4": -46.3, "LC-ωPBE-D3(BJ)": -33.7, "ωB97M-V in C-PCM": -65.1}, "energy_without_thermal_terms_by_ωB97M-V_kJ_per_mol": -136.4, "centre": "Ti6", "centre's_charge": 1.6, "centre's_neighbours": [{"atoms": "Ti6–O5", "group": "O(Ti), which leaves", "length_ang": 1.799, "bond_order": 1.03, "charge": -0.66, "hydrogen_bonds_accepted": 0}, {"atoms": "Ti6–F7", "group": "F", "length_ang": 1.832, "bond_order": 0.73, "charge": -0.53, "hydrogen_bonds_accepted": 0, "angle_from_the_leaving_atom": 101}, {"atoms": "Ti6–F8", "group": "F", "length_ang": 1.815, "bond_order": 0.79, "charge": -0.51, "hydrogen_bonds_accepted": 0, "angle_from_the_leaving_atom": 100}, {"atoms": "Ti6–F9", "group": "F", "length_ang": 1.883, "bond_order": 0.6, "charge": -0.56, "hydrogen_bonds_accepted": 1, "angle_from_the_leaving_atom": 96}, {"atoms": "Ti6–O11", "group": "OH₂", "length_ang": 2.173, "bond_order": 0.3, "charge": -0.72, "hydrogen_bonds_accepted": 0, "angle_from_the_leaving_atom": 88}, {"atoms": "Ti6–O13", "group": "OH₂", "length_ang": 2.202, "bond_order": 0.27, "charge": -0.71, "hydrogen_bonds_accepted": 0, "angle_from_the_leaving_atom": 170}]}, {"point": "saddle 1", "what": "Between the two ends of its descents, Ti6–O5 breaks.", "unstable_mode_per_cm": "93i", "that_mode_mostly_changes": ["O5–Ti6"], "free_energy_at_25_C_kJ_per_mol": {"ωB97M-V": 0.9, "PBE0-D3(BJ)": 28.1, "r²SCAN-D4": 15.6, "LC-ωPBE-D3(BJ)": 9.6, "ωB97M-V in C-PCM": 7.0}, "energy_without_thermal_terms_by_ωB97M-V_kJ_per_mol": -75.3, "centre": "Ti6", "centre's_charge": 1.62, "centre's_neighbours": [{"atoms": "Ti6–O5", "group": "OH₂(Ti), which leaves", "length_ang": 3.06, "bond_order": 0.04, "charge": -0.73, "hydrogen_bonds_accepted": 0}, {"atoms": "Ti6–F7", "group": "F", "length_ang": 1.848, "bond_order": 0.68, "charge": -0.56, "hydrogen_bonds_accepted": 0, "angle_from_the_leaving_atom": 64}, {"atoms": "Ti6–F8", "group": "F", "length_ang": 1.902, "bond_order": 0.56, "charge": -0.56, "hydrogen_bonds_accepted": 1, "angle_from_the_leaving_atom": 79}, {"atoms": "Ti6–F9", "group": "F", "length_ang": 1.839, "bond_order": 0.72, "charge": -0.55, "hydrogen_bonds_accepted": 0, "angle_from_the_leaving_atom": 88}, {"atoms": "Ti6–O10", "group": "OH", "length_ang": 1.804, "bond_order": 1.04, "charge": -0.75, "hydrogen_bonds_accepted": 0, "angle_from_the_leaving_atom": 172}, {"atoms": "Ti6–O11", "group": "OH", "length_ang": 1.913, "bond_order": 0.69, "charge": -0.8, "hydrogen_bonds_accepted": 1, "angle_from_the_leaving_atom": 74}]}, {"point": "the products' complex", "molecules": "TiH₉O₆⁺ + TiH₃O₂F₃", "free_energy_at_25_C_kJ_per_mol": {"ωB97M-V": -7.4, "PBE0-D3(BJ)": 11.9, "r²SCAN-D4": -3.8, "LC-ωPBE-D3(BJ)": 4.9, "ωB97M-V in C-PCM": -11.1}, "energy_without_thermal_terms_by_ωB97M-V_kJ_per_mol": -86.1, "centre": "Ti6", "centre's_charge": 1.65, "centre's_neighbours": [{"atoms": "Ti6–O5", "group": "OH₂(Ti), which leaves", "length_ang": 6.05, "bond_order": 0, "charge": -0.7, "hydrogen_bonds_accepted": 0}, {"atoms": "Ti6–F7", "group": "F", "length_ang": 1.85, "bond_order": 0.65, "charge": -0.53, "hydrogen_bonds_accepted": 1}, {"atoms": "Ti6–F8", "group": "F", "length_ang": 1.822, "bond_order": 0.76, "charge": -0.52, "hydrogen_bonds_accepted": 0}, {"atoms": "Ti6–F9", "group": "F", "length_ang": 1.819, "bond_order": 0.75, "charge": -0.53, "hydrogen_bonds_accepted": 0}, {"atoms": "Ti6–O10", "group": "OH₂", "length_ang": 2.114, "bond_order": 0.34, "charge": -0.72, "hydrogen_bonds_accepted": 0}, {"atoms": "Ti6–O11", "group": "OH", "length_ang": 1.755, "bond_order": 1.2, "charge": -0.72, "hydrogen_bonds_accepted": 0}]}], "barrier": {"at_25_C_kJ_per_mol": {"ωB97M-V": 53.2, "PBE0-D3(BJ)": 51.9, "r²SCAN-D4": 62.0, "LC-ωPBE-D3(BJ)": 43.4, "ωB97M-V in C-PCM": 72.1}, "range_over_the_methods_kJ_per_mol": 28.7, "that_range_as_percent_of_ωB97M-V's_barrier": 54, "by_ωB97M-V_it_runs": "from the reactants' complex to saddle 1", "its_parts_by_ωB97M-V_kJ_per_mol": {"energy_in_a_vacuum": 138.3, "the_continuum": -77.3, "zero_point_energy": -5.3, "thermal_enthalpy": -0.2, "minus_T_times_entropy": -2.4}, "the_same_rise_by_the_structures'_B3LYP-D4_kJ_per_mol": 41.8}, "rates": [{"celsius": 25, "barrier_by_ωB97M-V_kJ_per_mol": 53.2, "log10_of_the_rate_per_second_with_1_mol_per_L_of_etchant": {"ωB97M-V": 3.5, "PBE0-D3(BJ)": 3.7, "r²SCAN-D4": 1.9, "LC-ωPBE-D3(BJ)": 5.2, "ωB97M-V in C-PCM": 0.2}}, {"celsius": 80, "barrier_by_ωB97M-V_kJ_per_mol": 53.3, "log10_of_the_rate_per_second_with_1_mol_per_L_of_etchant": {"ωB97M-V": 5.0, "PBE0-D3(BJ)": 5.2, "r²SCAN-D4": 3.7, "LC-ωPBE-D3(BJ)": 6.4, "ωB97M-V in C-PCM": 2.2}}, {"celsius": 160, "barrier_by_ωB97M-V_kJ_per_mol": 53.7, "log10_of_the_rate_per_second_with_1_mol_per_L_of_etchant": {"ωB97M-V": 6.5, "PBE0-D3(BJ)": 6.3, "r²SCAN-D4": 5.4, "LC-ωPBE-D3(BJ)": 7.7, "ωB97M-V in C-PCM": 4.2}}], "net_reaction": {"about": "That bond's reaction with the neutral reagent, between separate molecules in the continuum with no explicit water, each at 1 mol/L but for water, which is pure. Against eight measured equilibria, ωB97M-V's net reactions are 28 kJ/mol (109%) too favourable for the four in which HF replaces a borate's OH, and 6 (47%) off on average for the rest.", "smiles": "O + [OH][Ti]([OH])([OH])[O][Ti]([F])([F])[F] >> [OH][Ti]([F])([F])[F] + [OH][Ti]([OH])([OH])[OH]", "free_energy_at_25_C_kJ_per_mol": {"ωB97M-V": 13.9, "PBE0-D3(BJ)": 16.8, "r²SCAN-D4": 15.3, "LC-ωPBE-D3(BJ)": 16.0, "CCSD(T)": 23.9, "ωB97M-V in C-PCM": 13.5}, "energy_without_thermal_terms_by_ωB97M-V_kJ_per_mol": 42.5}, "starts_in_the_search": 11710, "series": ["MF₃–OM(OH)₃, in which what changes is the element M", "TiF₃–OTi(OH)₃ with each etchant"], "structures_ang": {"the separate cluster": ["O -1.407 1.266 -1.791", "Ti -0.388 0.017 -0.986", "O 1.245 -0.061 -1.739", "O -1.182 -1.597 -1.048", "O -0.177 0.498 0.816", "Ti 0.642 0.238 2.329", "F 2.309 0.868 2.196", "F -0.246 1.099 3.619", "F 0.688 -1.515 2.678", "H -2.267 1.127 -2.221", "H 1.584 0.486 -2.467", "H -0.802 -2.424 -1.386"], "the reactants' complex": ["O 2.323 0.406 -1.715", "Ti 0.812 0.768 -0.809", "O -1.103 1.574 -0.211", "O 1.422 0.963 0.930", "O 0.047 -0.882 -0.626", "Ti -0.927 -1.917 0.477", "F 0.180 -3.368 0.638", "F -2.043 -2.701 -0.721", "F -2.174 -0.584 0.940", "O 1.130 2.913 -1.053", "O 0.195 -1.087 2.142", "O -0.152 1.140 -2.722", "O -1.972 -2.949 2.117", "H 2.930 1.013 -2.168", "H -1.642 0.921 0.296", "H 2.355 1.147 1.122", "H 1.900 3.287 -0.593", "H 1.162 3.253 -1.962", "H 0.138 0.598 -3.474", "H 0.796 -1.702 2.591", "H 0.748 -0.309 1.853", "H -1.098 2.401 0.298", "H -1.123 1.150 -2.741", "H -2.420 -2.406 2.787", "H -1.485 -3.633 2.604"], "saddle 1": ["O 1.205 -1.324 1.078", "Ti 1.137 -1.140 -0.977", "O 2.595 -1.719 -1.373", "O 1.521 0.828 -0.819", "O -1.070 -0.379 -0.456", "Ti -1.207 1.742 1.746", "F -2.264 0.247 1.994", "F 0.262 0.696 2.351", "F -2.557 2.542 0.789", "O -1.264 2.795 3.210", "O 0.027 2.415 0.448", "O 0.132 -2.996 -1.012", "O 0.440 -0.843 -2.936", "H 0.856 -0.560 1.620", "H -1.700 -0.181 -1.166", "H 2.429 1.167 -0.834", "H 0.915 1.493 -0.297", "H -1.590 -0.811 0.242", "H -1.781 3.617 3.254", "H 2.030 -1.629 1.490", "H -0.344 3.063 -0.172", "H 0.640 -3.812 -0.868", "H -0.711 -3.094 -0.537", "H -0.509 -0.736 -3.120", "H 0.810 -1.381 -3.657"], "the products' complex": ["O 0.007 -0.150 -1.621", "Ti -0.036 1.242 -0.408", "O 1.272 0.147 0.895", "O -1.453 0.693 0.633", "O 0.463 2.736 1.092", "Ti -0.511 -3.217 0.624", "F 0.188 -2.089 1.914", "F 0.726 -4.501 0.997", "F -1.869 -4.424 0.524", "O -2.114 -1.850 0.805", "O -0.021 -2.674 -0.971", "O 1.952 1.830 -1.112", "O -0.761 2.562 -1.392", "H 2.158 -0.069 0.562", "H 0.909 -0.666 1.313", "H -1.770 1.217 1.388", "H -0.169 -0.003 -2.565", "H 1.166 2.528 1.730", "H -1.898 -0.871 0.747", "H -2.895 -2.006 0.250", "H 0.006 -1.701 -1.256", "H 2.115 1.691 -2.060", "H 2.246 2.735 -0.915", "H 0.596 3.658 0.816", "H -0.307 3.182 -1.987"]}, "run_times": ["search by a learned potential (OrbMol-v2) plus a model of solvation (25 atoms): 732 s on 32 vCPUs (AMD EPYC).", "convergence of saddles, with the descents to their ends, by B3LYP-D4 in C-PCM water, in PySCF, 2 runs (25 atoms): 685 to 1,235 s each on 16 vCPUs (AMD EPYC, Intel Xeon).", "relaxation of the lowest candidates by B3LYP-D4 in C-PCM water, in PySCF, 4 runs (25 atoms): 400 to 750 s each on 16 vCPUs (AMD EPYC, Intel Xeon).", "search by a learned potential (OrbMol-v2) plus a model of solvation, 5 runs (12 to 25 atoms): 110 to 608 s each on 16 vCPUs (AMD EPYC, Intel Xeon).", "vibrations by B3LYP-D4 in C-PCM water, in PySCF, 3 runs (25 atoms): 557 to 678 s each on 32 vCPUs (AMD EPYC).", "def2-TZVPD single points in PySCF, in four functionals in SMD water, and in ωB97M-V also in C-PCM and a vacuum, 6 runs (25 atoms): 763 to 1,063 s each on 8 vCPUs (AMD EPYC).", "relaxation of the lowest candidates by B3LYP-D4 in C-PCM water, in PySCF (12 atoms): 826 s on 8 vCPUs (AMD EPYC).", "vibrations by B3LYP-D4 in C-PCM water, in PySCF (12 atoms): 224 s on 16 vCPUs (AMD EPYC).", "relaxation of the lowest candidates by B3LYP-D4 in C-PCM water, in PySCF, 4 runs (3 to 13 atoms): 17 to 163 s each on 4 vCPUs (AMD EPYC).", "vibrations by B3LYP-D4 in C-PCM water, in PySCF, 4 runs (3 to 13 atoms): 7 to 149 s each on 4 vCPUs (AMD EPYC, Intel Xeon).", "search by a learned potential (OrbMol-v2) plus a model of solvation, 3 runs (3 to 9 atoms): 10 to 205 s each on 4 vCPUs (AMD EPYC, Intel Xeon).", "def2-TZVPD single points in PySCF, in four functionals in SMD water, and in ωB97M-V also in C-PCM and a vacuum, 5 runs (3 to 13 atoms): 18 to 617 s each on 4 vCPUs (AMD EPYC)."]}